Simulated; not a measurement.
{"formula": "YSiO2N", "space_group": "C2/c", "property": "Bader charges", "method": {"name": "r²SCAN, with Bader's analysis of the density", "program": "our DFT code", "known_error": "In our tests on over 100 crystals, our DFT code's and VASP's mean charges of an element differed by 0.01 e in the median, and by about 0.3 e at most, in perchlorates, where our DFT code's match a calculation with all the electrons."}, "notes": ["A Bader charge is not an oxidation state: in a salt it's usually smaller, and in an alloy it also counts how the atoms share the space.", "Our own script averages the atoms' charges, and gives any maximum of the density on a bond between two like atoms of a non-metal or metalloid to those atoms.", "The remaining notes are on the crystal's structure and ground state.", "The gap in r²SCAN is typically 20 to 30% too narrow, by our tests."], "values": {"mean_charges_e": {"Y": 2.27, "Si": 3.26, "O": -1.61, "N": -2.31}, "mean_basin_volumes_Å3": {"Y": 12.9, "Si": 2.9, "O": 16.2, "N": 16.6}}, "structure": {"cell": {"a": 7.03, "b": 12.197, "c": 18.19, "beta": 90.86}, "sites": [["Y", "4a", 0, 0, 0], ["Y", "4e", 0, 0.0084, 0.25], ["Y", "4e", 0, 0.3186, 0.25], ["Y", "4e", 0, 0.6551, 0.25], ["Y", "8f", 0.0196, 0.3344, 0.5006], ["Si", "8f", 0.0798, 0.1722, 0.6288], ["Si", "8f", 0.205, 0.2106, 0.1211], ["Si", "8f", 0.2161, 0.4562, 0.125], ["O", "8f", 0.1383, 0.1535, 0.1982], ["O", "8f", 0.1435, 0.1555, 0.042], ["O", "8f", 0.1641, 0.4841, 0.7028], ["O", "8f", 0.1663, 0.483, 0.5465], ["O", "8f", 0.1942, 0.1769, 0.708], ["O", "8f", 0.1966, 0.175, 0.5516], ["N", "8f", 0.0421, 0.0524, 0.8732], ["N", "8f", 0.0538, 0.2888, 0.8746], ["N", "8f", 0.0966, 0.3355, 0.123]], "relaxed_in": "r²SCAN", "starting_structure": "a measured one from the Crystallography Open Database"}, "ground_state": {"method": "r²SCAN", "program": "our DFT code", "energy_above_hull_meV_per_atom": 0, "magnetic_order": "none"}, "run_times": {"this_property": ["Our DFT code, r²SCAN single point with Bader charges (60 atoms, 48 k-points): 41 s on 16 vCPUs (AMD EPYC)."]}}